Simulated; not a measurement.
{"formula": "C9H4CoN2O4", "space_group": "P2_1/c", "property": "orbital make-up of the electronic states", "method": {"name": "r²SCAN+rVV10, with Löwdin's projections of the states", "program": "our DFT code", "known_error": "In our tests on 61 crystals, our DFT code and VASP agreed within 0.05 eV on a centre and 1 point on a share nine times in ten, but another choice of orbitals often changes a share by 10 to 60% of itself, and typically moves a centre by 0.1 eV, or by 0.3 for an early metal's d and 0.7 for a metal's p."}, "notes": ["Our DFT code projects the states on free atoms' orbitals, made orthogonal by Löwdin's method, and our own script averages over energy, so counts and shares are approximate.", "A shell's centre is the mean energy of the middle 80% of its filled states, over all its element's atoms, and its marks are the means around their 10% and 90% points. Its count includes its share of the bonds, so a formally empty shell has one too.", "Energies are from the valence-band top, and states are counted down to −12 eV. A shell may have gaps between its marks, so its centre is a mean and needn't be a level. Weight in a distant band can pull a mark far out, and the centre too.", "The shares of the highest filled and the lowest empty state are means over any states that are degenerate with them. Those within 0.3 eV can differ, since a flatter band nearby can outweigh that state.", "The rest of the states lies in shells that aren't named, such as most elements' outer s, or in no orbital, as between the atoms. Most metals' empty p shells aren't projected on, so their neighbours' counts and shares take in part of that weight.", "The remaining notes are on the crystal's structure and ground state.", "Without a U, the gap in r²SCAN+rVV10 of a compound with moments on an open d shell can be several times too narrow.", "r²SCAN+rVV10 can choose the wrong magnetic order, or give one to a crystal that really has none."], "caution": "Some of these results are doubtful; see the notes after them.", "structure": {"cell": {"a": 9.899, "b": 5.936, "c": 15.555, "beta": 122.48}, "sites": [["Co", "4e", 0.0808, 0.2217, 0.3273], ["C", "4e", 0.1287, 0.5926, 0.4681], ["C", "4e", 0.1854, 0.052, 0.7029], ["C", "4e", 0.2524, 0.6196, 0.8058], ["C", "4e", 0.3487, 0.0984, 0.04], ["C", "4e", 0.3503, 0.5028, 0.2901], ["C", "4e", 0.3788, 0.6019, 0.5964], ["C", "4e", 0.3803, 0.7074, 0.3439], ["C", "4e", 0.4693, 0.243, 0.5714], ["C", "4e", 0.472, 0.1525, 0.8179], ["O", "4e", 0.071, 0.0591, 0.7218], ["O", "4e", 0.1381, 0.6223, 0.7135], ["O", "4e", 0.1609, 0.0936, 0.6182], ["O", "4e", 0.2666, 0.0286, 0.3688], ["N", "4e", 0.1898, 0.098, 0.9591], ["N", "4e", 0.2364, 0.7172, 0.548], ["H", "4e", 0.0066, 0.6465, 0.4181], ["H", "4e", 0.2126, 0.6324, 0.0701], ["H", "4e", 0.4467, 0.084, 0.5323], ["H", "4e", 0.4497, 0.1921, 0.2757]], "relaxed_in": "r²SCAN+rVV10", "starting_structure": "a measured one from the Crystallography Open Database"}, "values": {"filled_shells": {"Co 3d": {"electrons_per_atom": 7.2, "centre_eV": -1.94, "lower_mark_eV": -4.9, "upper_mark_eV": -0.1}, "C 2p": {"electrons_per_atom": 2.3, "centre_eV": -5.7, "lower_mark_eV": -9.5, "upper_mark_eV": -1.6}, "O 2p": {"electrons_per_atom": 4.7, "centre_eV": -4.47, "lower_mark_eV": -8.3, "upper_mark_eV": -1.6}, "N 2p": {"electrons_per_atom": 3.5, "centre_eV": -5.84, "lower_mark_eV": -10.5, "upper_mark_eV": -2.0}, "H 1s": {"electrons_per_atom": 0.6, "centre_eV": -7.24, "lower_mark_eV": -10.7, "upper_mark_eV": -4.4}}, "shares_within_0.3_eV_of_the_valence_band_top_percent": {"Co 3d": 84, "O 2p": 11, "C 2p": 3, "N 2p": 1, "the rest": 1}, "shares_within_0.3_eV_of_the_conduction_band_bottom_percent": {"Co 3d": 78, "C 2p": 12, "O 2p": 5, "N 2p": 1, "the rest": 3}, "shares_of_the_highest_filled_state_percent": {"Co 3d": 77, "O 2p": 15, "C 2p": 4, "N 2p": 3, "the rest": 1}, "shares_of_the_lowest_empty_state_percent": {"Co 3d": 74, "C 2p": 16, "O 2p": 6, "N 2p": 1, "the rest": 3}}, "ground_state": {"method": "r²SCAN+rVV10", "program": "our DFT code", "energy_above_hull_meV_per_atom": 174, "magnetic_order": "antiferromagnetic"}, "notes_on_the_results": {"notes": ["What a shell has below the lowest energy that is counted, as in the 2s bands of N, O and F, is left out, so its count can be short. That limit may run through a band here, so the marks and centres of N 2p and H 1s may depend on it."]}, "run_times": {"this_property": ["Our DFT code, r²SCAN+rVV10 single point with density of states (80 atoms, 45 k-points, 300-point k-mesh for the density of states, spin-polarised): 24 min on 16 vCPUs (Intel Xeon)."]}}